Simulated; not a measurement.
{"formula": "CuMoO4", "space_group": "P-1", "property": "Raman spectrum", "method": {"name": "harmonic modes at Γ, from force constants by displacements in r²SCAN, and Raman tensors by perturbation theory in PBEsol, with Placzek's formula for a powder's areas at 532 nm and 300 K, off resonance", "program": "The DFT code, with our own scripts for the modes, their symmetries and their areas", "known_error": "In our tests on 11 magnets with a gap, ten of them with a U, half of 62 measured Raman lines were met within 1.2%, and nine in ten within 3.8%."}, "notes": ["Strongest means of largest area. Widths aren't calculated, and a narrow line may stand taller.", "At third order the DFT code takes a magnet only in a GGA without a U, whose gap is usually far too narrow, and the response may then be several times too large. So the lines' areas, the permittivity and any longitudinal frequency are unsettled, and nothing that rests on them counts as a value.", "Scattering by magnons is left out.", "The remaining notes are on the crystal's structure and ground state.", "A non-collinear magnetic order, of which none was calculated, may be lower.", "r²SCAN can choose the wrong magnetic order, or give one to a crystal that really has none."], "caution": "Some of these results are doubtful; see the notes after them.", "structure": {"cell": {"a": 4.743, "b": 4.859, "c": 5.881, "alpha": 88.54, "beta": 80.58, "gamma": 86.97}, "sites": [["Cu", "2i", 0.011, 0.2476, 0.3464], ["Mo", "2i", 0.464, 0.2565, 0.8247], ["O", "2i", 0.2337, 0.9028, 0.3796], ["O", "2i", 0.2482, 0.4317, 0.6466], ["O", "2i", 0.2807, 0.9543, 0.9084], ["O", "2i", 0.2885, 0.4261, 0.1225]], "relaxed_in": "r²SCAN", "starting_structure": "a measured one from the Crystallography Open Database"}, "values": {"lines_allowed_by_symmetry": 18, "strongest_line_cm-1": null, "strongest_line_percent_of_area": null, "strongest_line_efficiency_1e-9_per_cm_per_sr": null, "total_efficiency_1e-9_per_cm_per_sr": null, "lines": [{"frequency_cm-1": 107, "symmetry": "Ag", "area_percent_of_strongest": null, "kinetic_energy_and_motion": "Cu 85%"}, {"frequency_cm-1": 145, "symmetry": "Ag", "area_percent_of_strongest": null, "kinetic_energy_and_motion": "Mo 51%, Cu 35%"}, {"frequency_cm-1": 160, "symmetry": "Ag", "area_percent_of_strongest": null, "kinetic_energy_and_motion": "Mo 59%, Cu 24%, O 16%"}, {"frequency_cm-1": 182, "symmetry": "Ag", "area_percent_of_strongest": null, "kinetic_energy_and_motion": "O 73%, Mo 18%"}, {"frequency_cm-1": 207, "symmetry": "Ag", "area_percent_of_strongest": null, "kinetic_energy_and_motion": "Mo 43%, Cu 31%, O 26%"}, {"frequency_cm-1": 229, "symmetry": "Ag", "area_percent_of_strongest": null, "kinetic_energy_and_motion": "Cu 46%, O 44%"}, {"frequency_cm-1": 280, "symmetry": "Ag", "area_percent_of_strongest": null, "kinetic_energy_and_motion": "O 87%"}, {"frequency_cm-1": 308, "symmetry": "Ag", "area_percent_of_strongest": null, "kinetic_energy_and_motion": "O 85%"}, {"frequency_cm-1": 320, "symmetry": "Ag", "area_percent_of_strongest": null, "kinetic_energy_and_motion": "O 43%, Mo 39%, Cu 18%"}, {"frequency_cm-1": 359, "symmetry": "Ag", "area_percent_of_strongest": null, "kinetic_energy_and_motion": "O 76%, Cu 20%"}, {"frequency_cm-1": 398, "symmetry": "Ag", "area_percent_of_strongest": null, "kinetic_energy_and_motion": "O 85%"}, {"frequency_cm-1": 417, "symmetry": "Ag", "area_percent_of_strongest": null, "kinetic_energy_and_motion": "O 84%"}, {"frequency_cm-1": 437, "symmetry": "Ag", "area_percent_of_strongest": null, "kinetic_energy_and_motion": "O 97%"}, {"frequency_cm-1": 527, "symmetry": "Ag", "area_percent_of_strongest": null, "kinetic_energy_and_motion": "O 99%; stretches Mo–O"}, {"frequency_cm-1": 662, "symmetry": "Ag", "area_percent_of_strongest": null, "kinetic_energy_and_motion": "O 95%; stretches Mo–O"}, {"frequency_cm-1": 704, "symmetry": "Ag", "area_percent_of_strongest": null, "kinetic_energy_and_motion": "O 92%; stretches Mo–O"}, {"frequency_cm-1": 819, "symmetry": "Ag", "area_percent_of_strongest": null, "kinetic_energy_and_motion": "O 87%; stretches Mo–O"}, {"frequency_cm-1": 874, "symmetry": "Ag", "area_percent_of_strongest": null, "kinetic_energy_and_motion": "O 90%; stretches Mo–O"}], "optical_modes_by_where_symmetry_allows_them": {"Raman": "18Ag", "infrared": "15Au"}, "mean_electronic_permittivity_in_PBEsol": null}, "ground_state": {"method": "r²SCAN", "program": "dft", "energy_above_hull_meV_per_atom": 0, "magnetic_order": "antiferromagnetic"}, "notes_on_the_results": {"notes": ["By the unsettled areas, the line of largest area, at 874 cm⁻¹ and of symmetry Ag, has an efficiency of 53842 × 10⁻⁹ per cm and steradian, and 26% of the area of all the lines. Together, they have 203875 in the same unit.", "With a least direct gap of only 0.55 eV in PBEsol, the Raman strengths are rough, and in our test a gap of 1.2 eV gave ZnO the wrong strongest line. They grow fast as a gap narrows, so any error in the gap shows in them, and a laser of 2.33 eV that is near the real gap, or above it, gives other strengths, by resonance.", "A separate calculation of its harmonic spectrum, by frozen waves, found no imaginary mode at its own wavevectors.", "The remaining notes are on the crystal's structure and ground state.", "Without a U, the gap in r²SCAN of a compound with moments on an open d shell can be several times too narrow."]}, "run_times": {"this_property": ["r²SCAN finite-difference Γ-point phonons with their ground state (24 atoms, 96 k-points, spin-polarised): 62 min on 16 vCPUs (AMD EPYC).", "PBEsol single point (24 atoms, 36 k-points, spin-polarised): 15 s on 4 vCPUs (AMD EPYC).", "PBEsol single point (24 atoms, 160 k-points, spin-polarised): 17 s on 16 vCPUs (AMD EPYC).", "PBEsol DFPT Raman tensors and χ⁽²⁾ with their ground state (24 atoms, 4×4×4 k-mesh, 8×8×8 k-mesh for the field's response in a reduced basis, spin-polarised): 3.4 h on 32 vCPUs (Intel Xeon).", "PBEsol single point with band energies, 3 runs (24 atoms, 160 k-points, spin-polarised): from 17 s (bands at 15 k-points) to 42 s (bands at 250 k-points) on 16 vCPUs (AMD EPYC), summing to 78 s.", "Together these used 125 vCPU-hours."]}}